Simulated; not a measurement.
{"material": "MoIr₃ on diamond(001)", "family": "contacts to diamond", "design": {"semiconductor": "diamond", "face": "(001)", "contact": "MoIr3", "termination": null}, "name": "MoIr₃ on diamond(001)", "semiconductor": "diamond", "semiconductor_face": "(001)", "contact": "MoIr3", "contact_structure": "relaxed from COD 1523680", "contact_space_group": "P6_3/mmc", "spin": "none, so any magnetic order is left out", "terminating_element": null, "segregated_element": null, "method": "Periodic cells of alternating semiconductor and contact, each with two interfaces and its own orientation of the contact, which takes the strain. The learned potential PET-MAD chose each cell's endings and arrangement. Our DFT code then relaxed all but the semiconductor's middle in r²SCAN (PAW, 480 eV). A barrier joins r²SCAN's Fermi level to the bulk's HSE06 band edges through the electrostatic potential in that middle, with spin–orbit coupling in the valence edge. It and the interface energy are means of the cell's two interfaces. The interface energy is against the bulk semiconductor and the strained contact, whose strain energy is the learned potential's, at the chemical potentials given, which are in the middle of any range that is left free, and against the pure element for any added atoms. That with no reservoir has each cell at the potentials that favour it least, of those that the two crystals allow. A relaxation has settled once its forces are under 0.12 eV/Å and the next step promises under 0.03 eV, or once they are under 0.35 eV/Å and two steps have gained under 0.03 eV.", "check_against_measurements": {"summary": "This method failed its comparison with measurements on such contacts. Against published hole barriers of 38 contacts on bare or terminated diamond, it was 0.62 eV off (root mean square), and 0.31 eV too high on average. The difference between two contacts or terminations was 0.66 eV off, which ties with the 0.67 eV of predicting none. Compounds and interface energies are unchecked. That comparison came before terminated faces were made to keep their order, and a rerun of most of those cases was no better. The calculated gap is 5.30 eV, against a measured 5.47 (as quoted by Baumann and Nemanich, Journal of Applied Physics 83, 2072, 1998). So these values are this method's, and aren't known to be a real contact's.", "properties": {}}, "notes": ["every interface is clean and at 0 K; the search lets the outer 3 to 4 Å of each crystal mix, which for a reactive metal can take up most or all of the contact, as that may be only 11 Å thick", "the search is short and can miss the lowest arrangement, and the barriers have no image lowering or band bending", "the k-mesh is shifted to leave out the zone's centre, so states at a band's very edge aren't sampled; a negative barrier means that the Fermi level lies in the band, and its size is rough", "VASP supplied the band edges' small steps from the k-mesh to the true extrema, and the spin–orbit shift"], "electron_barrier_eV": 4.41, "hole_barrier_eV": 0.89, "hse06_band_gap_eV": 5.3, "interface_energy_J_per_m2": 4.39, "interface_energy_with_no_reservoir_J_per_m2": 4.39, "values_are": "means over the cells", "cells_without_a_result": 0, "barrier_standard_error_eV": 0.1, "barrier_standard_error_is": "from the 0.14 eV by which such a contact's cells usually scatter", "chemical_potentials_against_the_elements_eV": {"C": 0.0, "Mo": -0.72, "Ir": -0.24}, "cells": [{"contact_face": "(20-21)", "contact_strains_percent": [4.8, -0.9], "area_angstrom2": 57.1, "formula": "C173Ir42Mo14", "electron_barrier_eV": 4.48, "hole_barrier_eV": 0.82, "interface_energy_J_per_m2": 4.56, "k_mesh": [6, 4, 1], "largest_force_eV_per_angstrom": 0.216, "relaxation_settled": true, "thickest_mixed_layer_angstrom": 0.0, "contact_atoms": 56, "contact_atoms_over_3.6_angstrom_from_the_semiconductors": 38, "structure_from_the_learned_potential": {"lattice_angstrom": [[2.518, 5.035, 0.0], [-10.071, 2.518, 0.0], [2.692, -0.399, 32.288]], "species": ["Mo", "Ir", "Ir", "Ir", "Ir", "Mo", "Ir", "Ir", "Ir", "Ir", "Ir", "Mo", "Ir", "Ir", "Ir", "Mo", "C", "C", "C", "C", "C", "C", "C", "C", "C", "C", "C", "C", "C", "C", "C", "C", "C", "C", "C", "C", "C", "C", "C", "C", "C", "C", "C", "C", "C", "C", "C", "C", "C", "C", "C", "C", "C", "C", "C", "C", "C", "C", "C", "C", "C", "C", "C", "C", "C", "C", "C", "C", "C", "C", "C", "C", "C", "C", "C", "C", "C", "C", "C", "C", "C", "C", "C", "C", "C", "C", "C", "C", "C", "C", "C", "C", "C", "C", "C", "C", "C", "C", "C", "C", "C", "C", "C", "C", "C", "C", "C", "C", "C", "C", "C", "C", "C", "C", "C", "C", "C", "C", "C", "C", "C", "C", "C", "C", "C", "C", "C", "C", "C", "C", "C", "C", "C", "C", "C", "C", "C", "C", "C", "C", "C", "C", "C", "C", "C", "C", "C", "C", "C", "C", "C", "C", "C", "C", "C", "C", "C", "C", "C", "C", "C", "C", "C", "C", "C", "C", "C", "C", "C", "C", "C", "C", "C", "C", "C", "C", "C", "C", "C", "C", "C", "C", "C", "C", "C", "C", "C", "C", "C", "Mo", "Ir", "Ir", "Ir", "Ir", "Ir", "Mo", "Ir", "Ir", "Ir", "Ir", "Mo", "Ir", "Ir", "Ir", "Mo", "Ir", "Ir", "Ir", "Mo", "Ir", "Mo", "Ir", "Ir", "Ir", "Ir", "Ir", "Mo", "Ir", "Mo", "Ir", "Ir", "Ir", "Ir", "Ir", "Mo", "Ir", "Mo", "Ir", "Ir"], "cartesian_positions_angstrom": [[-5.849, 3.324, -12.208], [-0.815, 2.04, -12.272], [-4.619, 5.872, -12.225], [0.415, 4.605, -12.218], [-3.514, 2.032, -11.908], [-2.211, 4.556, -11.884], [-8.55, 3.252, -11.862], [-7.285, 5.801, -11.815], [-4.107, 4.174, -10.097], [-5.579, 1.581, -10.041], [-0.602, 0.242, -10.053], [0.954, 2.743, -10.019], [-1.782, 2.725, -9.941], [-0.756, 5.261, -9.844], [-6.822, 3.86, -9.681], [-5.793, 6.288, -9.701], [-3.714, 2.241, -9.204], [-8.818, 3.312, -9.118], [-6.286, 2.535, -8.111], [-6.316, 5.07, -8.026], [-3.812, 4.48, -7.972], [1.311, 4.618, -7.971], [-8.795, 2.518, -7.941], [-1.248, 4.594, -7.922], [1.259, 3.02, -7.933], [-1.29, 2.999, -7.927], [-3.782, 2.852, -7.854], [-2.54, 4.935, -7.169], [-7.526, 2.488, -7.166], [-5.056, 4.935, -7.164], [-5.07, 2.54, -7.137], [0.021, 4.969, -7.134], [-7.55, 5.113, -7.148], [-0.007, 2.635, -7.142], [-7.534, 7.504, -7.118], [-2.511, 2.604, -7.064], [-2.528, 6.262, -6.307], [-0.01, 1.284, -6.299], [-2.511, 1.259, -6.296], [-5.006, 6.26, -6.269], [-7.563, 3.791, -6.262], [-5.106, 3.753, -6.188], [-7.503, 6.298, -6.178], [0.014, 3.794, -6.143], [-2.526, 3.783, -6.132], [-3.776, 1.25, -5.386], [-3.77, 6.27, -5.372], [-1.259, 1.267, -5.381], [-8.821, 3.785, -5.378], [-6.327, 3.782, -5.334], [-6.264, 6.288, -5.329], [1.283, 3.784, -5.31], [-3.805, 3.776, -5.315], [-1.258, 3.789, -5.29], [-6.304, 2.512, -4.462], [-8.8, 2.526, -4.459], [-3.788, 2.511, -4.459], [1.267, 5.047, -4.453], [1.266, 2.519, -4.452], [-3.785, 5.031, -4.445], [-1.258, 2.514, -4.447], [-6.294, 5.03, -4.439], [-1.258, 5.045, -4.447], [-7.553, 2.518, -3.561], [-7.553, 5.036, -3.561], [-5.036, 2.518, -3.561], [-5.036, 5.036, -3.561], [-2.518, 2.518, -3.561], [-2.518, 5.036, -3.561], [0.0, 0.0, -3.561], [0.0, 2.518, -3.561], [0.0, 5.036, -3.561], [-7.553, 3.777, -2.67], [-7.553, 6.294, -2.67], [-5.036, 3.777, -2.67], [-5.036, 6.294, -2.67], [-2.518, 3.777, -2.67], [-5.036, 1.259, -2.67], [0.0, 1.259, -2.67], [0.0, 3.777, -2.67], [-2.518, 1.259, -2.67], [-3.777, 6.294, -1.78], [-6.294, 3.777, -1.78], [-3.777, 1.259, -1.78], [-3.777, 3.777, -1.78], [-1.259, 1.259, -1.78], [-1.259, 3.777, -1.78], [-6.294, 6.294, -1.78], [-8.812, 3.777, -1.78], [1.259, 3.777, -1.78], [-6.294, 2.518, -0.89], [-6.294, 5.036, -0.89], [-3.777, 2.518, -0.89], [-3.777, 5.036, -0.89], [-1.259, 2.518, -0.89], [-1.259, 5.036, -0.89], [-8.812, 2.518, -0.89], [1.259, 2.518, -0.89], [1.259, 5.036, -0.89], [-2.518, 5.036, 0.0], [-5.036, 2.518, 0.0], [0.0, 5.036, 0.0], [-2.518, 2.518, 0.0], [0.0, 0.0, 0.0], [0.0, 2.518, 0.0], [-5.036, 5.036, 0.0], [-7.553, 2.518, 0.0], [-7.553, 5.036, 0.0], [-2.518, 6.294, 0.89], [-5.036, 3.777, 0.89], [-2.518, 1.259, 0.89], [-2.518, 3.777, 0.89], [0.0, 1.259, 0.89], [0.0, 3.777, 0.89], [-5.036, 6.294, 0.89], [-7.553, 3.777, 0.89], [-7.553, 6.294, 0.89], [-1.259, 3.777, 1.78], [-3.777, 1.259, 1.78], [1.259, 3.777, 1.78], [-1.259, 1.259, 1.78], [-6.294, 6.294, 1.78], [-8.812, 3.777, 1.78], [-3.777, 3.777, 1.78], [-3.777, 6.294, 1.78], [-6.294, 3.777, 1.78], [-1.259, 5.036, 2.67], [-3.777, 2.518, 2.67], [1.259, 5.036, 2.67], [-1.259, 2.518, 2.67], [-8.812, 2.518, 2.67], [1.259, 2.518, 2.67], [-3.777, 5.036, 2.67], [-6.294, 2.518, 2.67], [-6.294, 5.036, 2.67], [0.0, 2.518, 3.561], [0.0, 5.036, 3.561], [-7.553, 5.036, 3.561], [0.0, 0.0, 3.561], [-5.036, 5.036, 3.561], [-7.553, 2.518, 3.561], [-2.518, 2.518, 3.561], [-2.518, 5.036, 3.561], [-5.036, 2.518, 3.561], [-2.51, 1.256, 4.433], [-2.525, 3.784, 4.431], [0.011, 3.767, 4.444], [0.003, 1.256, 4.452], [-5.047, 1.27, 4.449], [-5.038, 3.78, 4.453], [-7.551, 3.775, 4.453], [-7.554, 6.293, 4.463], [-5.04, 6.292, 4.463], [-1.261, 3.77, 5.286], [-3.772, 1.28, 5.293], [-1.26, 1.234, 5.332], [-3.776, 3.803, 5.338], [-6.297, 3.75, 5.353], [-8.807, 3.785, 5.351], [-6.297, 6.286, 5.355], [1.26, 3.768, 5.375], [-3.787, 6.295, 5.38], [-1.253, 5.045, 6.116], [-1.27, 2.477, 6.168], [-3.768, 2.575, 6.182], [-8.812, 2.559, 6.22], [-6.288, 4.972, 6.219], [1.245, 5.013, 6.275], [1.255, 2.531, 6.289], [-3.762, 5.056, 6.29], [-6.293, 2.487, 6.298], [-2.514, 2.532, 7.06], [-0.09, 5.039, 7.092], [-2.413, 5.05, 7.09], [-0.085, 2.532, 7.135], [-4.968, 2.507, 7.149], [-10.042, 2.533, 7.148], [-7.498, 5.013, 7.176], [-5.073, 4.994, 7.183], [-7.612, 2.502, 7.197], [-2.851, 1.291, 7.909], [-2.131, 3.789, 7.898], [-0.485, 3.798, 7.912], [-4.553, 1.256, 7.917], [-7.104, 6.296, 7.923], [-5.496, 6.25, 7.972], [-0.087, 1.298, 8.021], [-4.969, 3.717, 8.055], [-7.569, 3.755, 8.081], [-3.543, 3.288, 9.599], [-1.519, 1.345, 9.622], [-8.93, 4.141, 9.623], [-6.288, 3.316, 9.706], [-7.643, 6.67, 9.839], [-2.538, 5.794, 9.835], [-0.257, 4.079, 9.991], [-5.158, 5.787, 10.03], [-3.36, 1.477, 11.713], [-2.157, 3.978, 11.795], [-8.454, 2.67, 11.744], [-7.194, 5.101, 11.724], [-4.802, 3.839, 12.056], [0.156, 2.503, 12.056], [1.412, 5.076, 12.146], [-3.564, 6.438, 12.108], [-1.793, 2.11, 13.847], [-5.572, 5.867, 13.812], [-6.816, 3.354, 13.843], [-0.543, 4.626, 13.841], [-3.216, 4.561, 14.192], [-9.511, 3.243, 14.179], [-4.447, 2.034, 14.189], [-8.253, 5.756, 14.156], [-5.198, 4.063, 15.914], [1.098, 5.304, 15.912], [-0.152, 2.804, 15.915], [-3.935, 6.58, 15.909], [-6.609, 6.479, 16.236], [-2.823, 2.732, 16.255], [-7.861, 3.97, 16.26], [-1.574, 5.244, 16.265], [1.478, 3.505, 17.982], [-4.812, 2.249, 18.011], [-3.562, 4.763, 18.018], [0.225, 0.973, 17.999], [-2.458, 0.913, 18.318], [-6.228, 4.664, 18.342], [-1.207, 3.433, 18.33], [-7.481, 2.125, 18.337]]}, "structure_relaxed_in_r2scan": {"lattice_angstrom": [[2.518, 5.035, 0.0], [-10.071, 2.518, 0.0], [2.629, -0.457, 32.175]], "species": ["Mo", "Ir", "Ir", "Ir", "Ir", "Mo", "Ir", "Ir", "Ir", "Ir", "Ir", "Mo", "Ir", "Ir", "Ir", "Mo", "C", "C", "C", "C", "C", "C", "C", "C", "C", "C", "C", "C", "C", "C", "C", "C", "C", "C", "C", "C", "C", "C", "C", "C", "C", "C", "C", "C", "C", "C", "C", "C", "C", "C", "C", "C", "C", "C", "C", "C", "C", "C", "C", "C", "C", "C", "C", "C", "C", "C", "C", "C", "C", "C", "C", "C", "C", "C", "C", "C", "C", "C", "C", "C", "C", "C", "C", "C", "C", "C", "C", "C", "C", "C", "C", "C", "C", "C", "C", "C", "C", "C", "C", "C", "C", "C", "C", "C", "C", "C", "C", "C", "C", "C", "C", "C", "C", "C", "C", "C", "C", "C", "C", "C", "C", "C", "C", "C", "C", "C", "C", "C", "C", "C", "C", "C", "C", "C", "C", "C", "C", "C", "C", "C", "C", "C", "C", "C", "C", "C", "C", "C", "C", "C", "C", "C", "C", "C", "C", "C", "C", "C", "C", "C", "C", "C", "C", "C", "C", "C", "C", "C", "C", "C", "C", "C", "C", "C", "C", "C", "C", "C", "C", "C", "C", "C", "C", "C", "C", "C", "C", "C", "C", "Mo", "Ir", "Ir", "Ir", "Ir", "Ir", "Mo", "Ir", "Ir", "Ir", "Ir", "Mo", "Ir", "Ir", "Ir", "Mo", "Ir", "Ir", "Ir", "Mo", "Ir", "Mo", "Ir", "Ir", "Ir", "Ir", "Ir", "Mo", "Ir", "Mo", "Ir", "Ir", "Ir", "Ir", "Ir", "Mo", "Ir", "Mo", "Ir", "Ir"], "cartesian_positions_angstrom": [[-5.817, 3.319, -12.181], [-0.77, 2.02, -12.297], [-4.577, 5.848, -12.223], [0.475, 4.578, -12.232], [-3.463, 2.025, -11.904], [-2.163, 4.542, -11.857], [-8.507, 3.211, -11.855], [-7.234, 5.741, -11.792], [-4.056, 4.168, -10.13], [-5.512, 1.574, -10.082], [-0.552, 0.257, -10.106], [0.94, 2.708, -10.036], [-1.748, 2.69, -9.954], [-0.713, 5.238, -9.833], [-6.792, 3.84, -9.681], [-5.743, 6.324, -9.725], [-3.713, 2.257, -9.208], [-8.795, 3.344, -9.082], [-6.294, 2.544, -8.098], [-6.304, 5.092, -8.035], [-3.809, 4.485, -7.98], [1.303, 4.611, -7.962], [-8.794, 2.558, -7.923], [-1.241, 4.581, -7.914], [1.256, 3.025, -7.94], [-1.291, 2.995, -7.921], [-3.786, 2.851, -7.848], [-2.532, 4.931, -7.168], [-7.523, 2.487, -7.161], [-5.056, 4.947, -7.17], [-5.07, 2.54, -7.142], [0.017, 4.966, -7.123], [-7.549, 5.112, -7.155], [-0.008, 2.625, -7.136], [-7.534, 7.512, -7.123], [-2.518, 2.597, -7.065], [-2.534, 6.26, -6.313], [-0.011, 1.286, -6.299], [-2.507, 1.258, -6.295], [-5.008, 6.26, -6.267], [-7.554, 3.797, -6.265], [-5.099, 3.76, -6.19], [-7.51, 6.301, -6.181], [0.013, 3.786, -6.135], [-2.527, 3.783, -6.131], [-3.784, 1.248, -5.39], [-3.773, 6.272, -5.372], [-1.256, 1.264, -5.373], [-8.815, 3.784, -5.378], [-6.321, 3.782, -5.329], [-6.267, 6.285, -5.338], [1.281, 3.776, -5.303], [-3.8, 3.776, -5.307], [-1.259, 3.787, -5.284], [-6.304, 2.509, -4.458], [-8.802, 2.518, -4.462], [-3.786, 2.508, -4.457], [1.267, 5.041, -4.449], [1.264, 2.514, -4.447], [-3.782, 5.034, -4.444], [-1.259, 2.512, -4.444], [-6.294, 5.036, -4.442], [-1.26, 5.046, -4.445], [-7.553, 2.518, -3.561], [-7.553, 5.036, -3.561], [-5.036, 2.518, -3.561], [-5.036, 5.036, -3.561], [-2.518, 2.518, -3.561], [-2.518, 5.036, -3.561], [0.0, 0.0, -3.561], [0.0, 2.518, -3.561], [0.0, 5.036, -3.561], [-7.553, 3.777, -2.67], [-7.553, 6.294, -2.67], [-5.036, 3.777, -2.67], [-5.036, 6.294, -2.67], [-2.518, 3.777, -2.67], [-5.036, 1.259, -2.67], [0.0, 1.259, -2.67], [0.0, 3.777, -2.67], [-2.518, 1.259, -2.67], [-3.777, 6.294, -1.78], [-6.294, 3.777, -1.78], [-3.777, 1.259, -1.78], [-3.777, 3.777, -1.78], [-1.259, 1.259, -1.78], [-1.259, 3.777, -1.78], [-6.294, 6.294, -1.78], [-8.812, 3.777, -1.78], [1.259, 3.777, -1.78], [-6.294, 2.518, -0.89], [-6.294, 5.036, -0.89], [-3.777, 2.518, -0.89], [-3.777, 5.036, -0.89], [-1.259, 2.518, -0.89], [-1.259, 5.036, -0.89], [-8.812, 2.518, -0.89], [1.259, 2.518, -0.89], [1.259, 5.036, -0.89], [-2.518, 5.036, 0.0], [-5.036, 2.518, 0.0], [0.0, 5.036, 0.0], [-2.518, 2.518, 0.0], [0.0, 0.0, 0.0], [0.0, 2.518, 0.0], [-5.036, 5.036, 0.0], [-7.553, 2.518, 0.0], [-7.553, 5.036, 0.0], [-2.518, 6.294, 0.89], [-5.036, 3.777, 0.89], [-2.518, 1.259, 0.89], [-2.518, 3.777, 0.89], [0.0, 1.259, 0.89], [0.0, 3.777, 0.89], [-5.036, 6.294, 0.89], [-7.553, 3.777, 0.89], [-7.553, 6.294, 0.89], [-1.259, 3.777, 1.78], [-3.777, 1.259, 1.78], [1.259, 3.777, 1.78], [-1.259, 1.259, 1.78], [-6.294, 6.294, 1.78], [-8.812, 3.777, 1.78], [-3.777, 3.777, 1.78], [-3.777, 6.294, 1.78], [-6.294, 3.777, 1.78], [-1.259, 5.036, 2.67], [-3.777, 2.518, 2.67], [1.259, 5.036, 2.67], [-1.259, 2.518, 2.67], [-8.812, 2.518, 2.67], [1.259, 2.518, 2.67], [-3.777, 5.036, 2.67], [-6.294, 2.518, 2.67], [-6.294, 5.036, 2.67], [0.0, 2.518, 3.561], [0.0, 5.036, 3.561], [-7.553, 5.036, 3.561], [0.0, 0.0, 3.561], [-5.036, 5.036, 3.561], [-7.553, 2.518, 3.561], [-2.518, 2.518, 3.561], [-2.518, 5.036, 3.561], [-5.036, 2.518, 3.561], [-2.516, 1.258, 4.432], [-2.521, 3.786, 4.435], [0.002, 3.77, 4.446], [0.0, 1.256, 4.451], [-5.042, 1.268, 4.451], [-5.037, 3.778, 4.456], [-7.553, 3.774, 4.456], [-7.556, 6.291, 4.464], [-5.038, 6.293, 4.467], [-1.263, 3.767, 5.297], [-3.77, 1.282, 5.296], [-1.264, 1.233, 5.332], [-3.772, 3.807, 5.341], [-6.297, 3.745, 5.356], [-8.812, 3.792, 5.351], [-6.298, 6.288, 5.351], [1.255, 3.771, 5.372], [-3.78, 6.291, 5.384], [-1.25, 5.051, 6.122], [-1.274, 2.476, 6.174], [-3.758, 2.578, 6.186], [-8.818, 2.56, 6.217], [-6.292, 4.973, 6.218], [1.242, 5.012, 6.279], [1.249, 2.535, 6.289], [-3.766, 5.053, 6.302], [-6.298, 2.479, 6.301], [-2.507, 2.528, 7.068], [-0.082, 5.041, 7.094], [-2.41, 5.051, 7.1], [-0.084, 2.524, 7.133], [-4.971, 2.508, 7.146], [-10.052, 2.539, 7.149], [-7.505, 5.004, 7.177], [-5.078, 4.989, 7.188], [-7.618, 2.502, 7.202], [-2.844, 1.295, 7.905], [-2.114, 3.798, 7.923], [-0.464, 3.789, 7.912], [-4.528, 1.273, 7.93], [-7.117, 6.291, 7.931], [-5.509, 6.245, 7.98], [-0.089, 1.301, 8.014], [-4.971, 3.719, 8.045], [-7.579, 3.746, 8.078], [-3.585, 3.229, 9.579], [-1.527, 1.361, 9.667], [-8.956, 4.155, 9.628], [-6.327, 3.257, 9.726], [-7.675, 6.678, 9.83], [-2.627, 5.703, 9.767], [-0.247, 4.053, 9.983], [-5.233, 5.712, 10.051], [-3.431, 1.392, 11.702], [-2.219, 3.929, 11.733], [-8.533, 2.61, 11.716], [-7.214, 5.026, 11.669], [-4.861, 3.771, 12.046], [0.148, 2.474, 12.053], [1.355, 5.064, 12.122], [-3.588, 6.404, 12.031], [-1.846, 2.084, 13.773], [-5.583, 5.816, 13.746], [-6.869, 3.285, 13.797], [-0.572, 4.543, 13.764], [-3.248, 4.483, 14.145], [-9.528, 3.186, 14.121], [-4.476, 1.968, 14.147], [-8.263, 5.687, 14.115], [-5.236, 3.991, 15.838], [1.068, 5.238, 15.822], [-0.182, 2.749, 15.84], [-3.967, 6.514, 15.828], [-6.622, 6.412, 16.177], [-2.839, 2.658, 16.185], [-7.888, 3.912, 16.206], [-1.587, 5.163, 16.191], [1.443, 3.46, 17.885], [-4.836, 2.166, 17.904], [-3.581, 4.696, 17.91], [0.186, 0.904, 17.903], [-2.478, 0.842, 18.233], [-6.242, 4.599, 18.26], [-1.224, 3.344, 18.251], [-7.479, 2.049, 18.254]]}}, {"contact_face": "(11-21)", "contact_strains_percent": [5.7, -2.8], "area_angstrom2": 50.7, "formula": "C164Ir33Mo11", "electron_barrier_eV": 4.33, "hole_barrier_eV": 0.97, "interface_energy_J_per_m2": 4.22, "k_mesh": [4, 4, 1], "largest_force_eV_per_angstrom": 0.244, "relaxation_settled": true, "thickest_mixed_layer_angstrom": 0.0, "contact_atoms": 44, "contact_atoms_over_3.6_angstrom_from_the_semiconductors": 28, "structure_from_the_learned_potential": {"lattice_angstrom": [[5.035, 5.035, 0.0], [-5.035, 5.035, 0.0], [-2.586, -1.709, 31.547]], "species": ["Ir", "Mo", "Ir", "Ir", "Ir", "Ir", "Mo", "Ir", "Ir", "Ir", "Mo", "Ir", "C", "C", "C", "C", "C", "C", "C", "C", "C", "C", "C", "C", "C", "C", "C", "C", "C", "C", "C", "C", "C", "C", "C", "C", "C", "C", "C", "C", "C", "C", "C", "C", "C", "C", "C", "C", "C", "C", "C", "C", "C", "C", "C", "C", "C", "C", "C", "C", "C", "C", "C", "C", "C", "C", "C", "C", "C", "C", "C", "C", "C", "C", "C", "C", "C", "C", "C", "C", "C", "C", "C", "C", "C", "C", "C", "C", "C", "C", "C", "C", "C", "C", "C", "C", "C", "C", "C", "C", "C", "C", "C", "C", "C", "C", "C", "C", "C", "C", "C", "C", "C", "C", "C", "C", "C", "C", "C", "C", "C", "C", "C", "C", "C", "C", "C", "C", "C", "C", "C", "C", "C", "C", "C", "C", "C", "C", "C", "C", "C", "C", "C", "C", "C", "C", "C", "C", "C", "C", "C", "C", "C", "C", "C", "C", "C", "C", "C", "C", "C", "C", "C", "C", "C", "C", "C", "C", "C", "C", "C", "C", "C", "C", "C", "C", "Ir", "Ir", "Ir", "Mo", "Mo", "Ir", "Ir", "Ir", "Ir", "Ir", "Ir", "Mo", "Ir", "Ir", "Mo", "Ir", "Ir", "Mo", "Ir", "Ir", "Ir", "Ir", "Mo", "Ir", "Ir", "Mo", "Ir", "Ir", "Ir", "Ir", "Mo", "Ir"], "cartesian_positions_angstrom": [[0.591, 0.859, -13.582], [0.608, 5.872, -13.536], [-0.4, 8.405, -13.538], [-0.507, 3.313, -13.485], [-2.137, 6.595, -11.984], [2.316, 4.131, -11.983], [-2.801, 4.114, -11.957], [2.791, 6.657, -11.785], [-0.252, 4.934, -11.346], [4.784, 4.953, -11.333], [0.478, 2.421, -11.302], [0.278, 7.478, -11.236], [2.501, 4.25, -9.774], [-2.511, 5.881, -9.759], [-2.525, 4.243, -9.762], [2.528, 5.897, -9.747], [0.014, 3.752, -9.719], [0.01, 8.831, -9.72], [0.001, 6.207, -9.723], [-0.024, 1.204, -9.719], [3.76, 3.817, -8.932], [-1.265, 3.817, -8.926], [-3.778, 6.246, -8.915], [-1.262, 6.249, -8.906], [1.268, 3.836, -8.907], [1.266, 6.238, -8.906], [-3.766, 3.847, -8.906], [3.768, 6.245, -8.893], [-1.288, 7.555, -8.049], [1.298, 7.559, -8.054], [1.279, 2.519, -8.047], [-1.301, 2.514, -8.044], [-1.236, 5.032, -7.956], [-3.796, 5.039, -7.948], [3.799, 5.03, -7.952], [1.244, 5.037, -7.944], [0.01, 7.553, -7.161], [-0.012, 2.53, -7.151], [-2.523, 7.549, -7.137], [2.516, 7.554, -7.121], [-2.515, 5.04, -7.095], [2.521, 5.023, -7.092], [-5.035, 5.035, -7.078], [-0.0, 5.038, -7.082], [0.001, 6.304, -6.227], [0.002, 8.798, -6.231], [-0.002, 3.775, -6.223], [-0.001, 1.274, -6.234], [-2.523, 3.777, -6.224], [-2.519, 6.303, -6.225], [2.519, 6.292, -6.227], [2.523, 3.762, -6.22], [1.259, 3.772, -5.336], [1.259, 8.802, -5.335], [-1.254, 8.808, -5.335], [-3.78, 6.3, -5.338], [-1.257, 1.272, -5.337], [-1.26, 6.3, -5.339], [1.261, 6.302, -5.338], [-1.266, 3.766, -5.338], [1.255, 5.037, -4.449], [1.262, 2.519, -4.446], [-3.778, 5.035, -4.451], [3.779, 5.038, -4.451], [-1.258, 5.034, -4.453], [-1.26, 2.519, -4.443], [-1.259, 7.554, -4.45], [1.261, 7.551, -4.445], [0.0, 0.0, -3.561], [0.0, 2.518, -3.561], [-2.518, 2.518, -3.561], [-2.518, 5.036, -3.561], [2.518, 2.518, -3.561], [2.518, 5.036, -3.561], [0.0, 5.036, -3.561], [0.0, 7.553, -3.561], [0.0, 1.259, -2.67], [0.0, 3.777, -2.67], [-2.518, 3.777, -2.67], [-2.518, 6.294, -2.67], [2.518, 3.777, -2.67], [2.518, 6.294, -2.67], [0.0, 6.294, -2.67], [0.0, 8.812, -2.67], [-3.777, 3.777, -1.78], [1.259, 1.259, -1.78], [-1.259, 1.259, -1.78], [-1.259, 3.777, -1.78], [-1.259, 6.294, -1.78], [3.777, 3.777, -1.78], [1.259, 3.777, -1.78], [1.259, 6.294, -1.78], [-3.777, 5.036, -0.89], [1.259, 2.518, -0.89], [-1.259, 2.518, -0.89], [-1.259, 5.036, -0.89], [-1.259, 7.553, -0.89], [3.777, 5.036, -0.89], [1.259, 5.036, -0.89], [1.259, 7.553, -0.89], [-2.518, 2.518, 0.0], [-2.518, 5.036, 0.0], [0.0, 0.0, 0.0], [0.0, 2.518, 0.0], [0.0, 5.036, 0.0], [0.0, 7.553, 0.0], [2.518, 2.518, 0.0], [2.518, 5.036, 0.0], [-2.518, 3.777, 0.89], [-2.518, 6.294, 0.89], [0.0, 1.259, 0.89], [0.0, 3.777, 0.89], [0.0, 6.294, 0.89], [0.0, 8.812, 0.89], [2.518, 3.777, 0.89], [2.518, 6.294, 0.89], [-1.259, 1.259, 1.78], [-1.259, 3.777, 1.78], [-3.777, 3.777, 1.78], [1.259, 1.259, 1.78], [1.259, 3.777, 1.78], [1.259, 6.294, 1.78], [-1.259, 6.294, 1.78], [3.777, 3.777, 1.78], [-1.259, 2.518, 2.67], [-1.259, 5.036, 2.67], [-3.777, 5.036, 2.67], [1.259, 2.518, 2.67], [1.259, 5.036, 2.67], [1.259, 7.553, 2.67], [-1.259, 7.553, 2.67], [3.777, 5.036, 2.67], [0.0, 0.0, 3.561], [0.0, 2.518, 3.561], [-2.518, 2.518, 3.561], [-2.518, 5.036, 3.561], [2.518, 2.518, 3.561], [2.518, 5.036, 3.561], [0.0, 5.036, 3.561], [0.0, 7.553, 3.561], [2.514, 3.779, 4.447], [-2.515, 3.78, 4.445], [-2.523, 6.292, 4.451], [-0.004, 6.295, 4.456], [0.007, 8.809, 4.452], [2.518, 6.294, 4.449], [-0.013, 3.774, 4.45], [0.005, 1.255, 4.452], [1.252, 3.779, 5.326], [3.774, 6.287, 5.331], [-1.262, 8.815, 5.335], [-3.763, 3.776, 5.328], [-1.271, 6.3, 5.338], [-3.77, 6.297, 5.349], [-1.271, 3.779, 5.355], [1.263, 6.293, 5.344], [3.756, 5.05, 6.234], [1.278, 2.55, 6.231], [-3.768, 5.007, 6.227], [1.274, 7.574, 6.237], [-1.267, 7.546, 6.237], [-1.273, 5.065, 6.244], [-1.262, 2.489, 6.236], [1.26, 5.011, 6.237], [-0.006, 0.028, 7.107], [2.52, 2.551, 7.114], [2.503, 4.972, 7.115], [0.019, 2.543, 7.118], [0.018, 7.594, 7.124], [2.518, 7.519, 7.127], [-2.524, 5.015, 7.128], [-0.018, 5.062, 7.137], [0.173, 1.288, 7.94], [0.16, 6.355, 7.956], [-0.145, 8.864, 7.956], [-0.153, 3.809, 7.983], [-2.907, 6.232, 8.736], [-2.13, 3.689, 8.753], [2.106, 6.189, 8.779], [2.967, 3.684, 8.853], [-0.384, 1.706, 9.881], [-0.473, 6.694, 9.904], [0.415, 9.248, 9.933], [0.453, 4.225, 9.942], [2.165, 7.561, 11.132], [2.946, 5.05, 11.148], [2.136, 2.5, 11.141], [-2.091, 5.023, 11.163], [0.456, 5.744, 12.292], [-0.399, 3.22, 12.33], [-0.405, 8.23, 12.296], [0.446, 0.681, 12.284], [2.105, 3.901, 13.451], [2.959, 6.426, 13.46], [-2.059, 6.422, 13.454], [-2.927, 3.904, 13.47], [0.438, 2.121, 14.675], [4.633, 4.636, 14.644], [-0.398, 4.636, 14.655], [0.448, 7.153, 14.663], [-2.917, 5.296, 15.754], [-2.069, 7.824, 15.754], [-2.087, 2.769, 15.793], [2.1, 5.296, 15.746], [0.446, 8.597, 17.015], [-0.449, 6.061, 17.022], [-0.398, 1.055, 17.078], [0.45, 3.555, 17.052]]}, "structure_relaxed_in_r2scan": {"lattice_angstrom": [[5.035, 5.035, 0.0], [-5.035, 5.035, 0.0], [-2.526, -1.666, 31.497]], "species": ["Ir", "Mo", "Ir", "Ir", "Ir", "Ir", "Mo", "Ir", "Ir", "Ir", "Mo", "Ir", "C", "C", "C", "C", "C", "C", "C", "C", "C", "C", "C", "C", "C", "C", "C", "C", "C", "C", "C", "C", "C", "C", "C", "C", "C", "C", "C", "C", "C", "C", "C", "C", "C", "C", "C", "C", "C", "C", "C", "C", "C", "C", "C", "C", "C", "C", "C", "C", "C", "C", "C", "C", "C", "C", "C", "C", "C", "C", "C", "C", "C", "C", "C", "C", "C", "C", "C", "C", "C", "C", "C", "C", "C", "C", "C", "C", "C", "C", "C", "C", "C", "C", "C", "C", "C", "C", "C", "C", "C", "C", "C", "C", "C", "C", "C", "C", "C", "C", "C", "C", "C", "C", "C", "C", "C", "C", "C", "C", "C", "C", "C", "C", "C", "C", "C", "C", "C", "C", "C", "C", "C", "C", "C", "C", "C", "C", "C", "C", "C", "C", "C", "C", "C", "C", "C", "C", "C", "C", "C", "C", "C", "C", "C", "C", "C", "C", "C", "C", "C", "C", "C", "C", "C", "C", "C", "C", "C", "C", "C", "C", "C", "C", "C", "C", "Ir", "Ir", "Ir", "Mo", "Mo", "Ir", "Ir", "Ir", "Ir", "Ir", "Ir", "Mo", "Ir", "Ir", "Mo", "Ir", "Ir", "Mo", "Ir", "Ir", "Ir", "Ir", "Mo", "Ir", "Ir", "Mo", "Ir", "Ir", "Ir", "Ir", "Mo", "Ir"], "cartesian_positions_angstrom": [[0.562, 0.823, -13.587], [0.55, 5.841, -13.531], [-0.451, 8.373, -13.544], [-0.55, 3.258, -13.475], [-2.15, 6.607, -12.09], [2.304, 4.151, -11.949], [-2.82, 4.112, -11.997], [2.807, 6.67, -11.919], [-0.292, 4.93, -11.344], [4.76, 4.96, -11.32], [0.49, 2.425, -11.302], [0.264, 7.477, -11.264], [2.5, 4.256, -9.784], [-2.517, 5.868, -9.757], [-2.534, 4.251, -9.774], [2.53, 5.893, -9.764], [0.025, 3.731, -9.725], [0.014, 8.816, -9.727], [-0.003, 6.216, -9.734], [-0.025, 1.219, -9.726], [3.762, 3.814, -8.937], [-1.265, 3.815, -8.933], [-3.78, 6.249, -8.92], [-1.262, 6.246, -8.917], [1.271, 3.834, -8.912], [1.266, 6.241, -8.923], [-3.768, 3.838, -8.91], [3.767, 6.256, -8.905], [-1.295, 7.551, -8.065], [1.287, 7.555, -8.06], [1.292, 2.52, -8.056], [-1.298, 2.516, -8.049], [-1.233, 5.028, -7.968], [-3.798, 5.037, -7.956], [3.798, 5.033, -7.965], [1.243, 5.038, -7.958], [-0.005, 7.554, -7.167], [0.001, 2.525, -7.161], [-2.518, 7.55, -7.141], [2.513, 7.552, -7.139], [-2.515, 5.032, -7.102], [2.52, 5.031, -7.1], [-5.038, 5.037, -7.086], [0.002, 5.036, -7.089], [0.003, 6.302, -6.232], [0.006, 8.801, -6.232], [-0.004, 3.77, -6.229], [-0.007, 1.272, -6.233], [-2.521, 3.769, -6.229], [-2.516, 6.298, -6.228], [2.52, 6.299, -6.23], [2.519, 3.768, -6.227], [1.257, 3.769, -5.341], [1.261, 8.804, -5.336], [-1.255, 8.804, -5.341], [-3.781, 6.302, -5.341], [-1.261, 1.267, -5.335], [-1.256, 6.303, -5.342], [1.262, 6.301, -5.338], [-1.264, 3.768, -5.337], [1.256, 5.033, -4.452], [1.261, 2.519, -4.448], [-3.779, 5.036, -4.453], [3.778, 5.035, -4.453], [-1.257, 5.038, -4.455], [-1.26, 2.517, -4.446], [-1.26, 7.553, -4.45], [1.26, 7.553, -4.446], [0.0, 0.0, -3.561], [0.0, 2.518, -3.561], [-2.518, 2.518, -3.561], [-2.518, 5.036, -3.561], [2.518, 2.518, -3.561], [2.518, 5.036, -3.561], [0.0, 5.036, -3.561], [0.0, 7.553, -3.561], [0.0, 1.259, -2.67], [0.0, 3.777, -2.67], [-2.518, 3.777, -2.67], [-2.518, 6.294, -2.67], [2.518, 3.777, -2.67], [2.518, 6.294, -2.67], [0.0, 6.294, -2.67], [0.0, 8.812, -2.67], [-3.777, 3.777, -1.78], [1.259, 1.259, -1.78], [-1.259, 1.259, -1.78], [-1.259, 3.777, -1.78], [-1.259, 6.294, -1.78], [3.777, 3.777, -1.78], [1.259, 3.777, -1.78], [1.259, 6.294, -1.78], [-3.777, 5.036, -0.89], [1.259, 2.518, -0.89], [-1.259, 2.518, -0.89], [-1.259, 5.036, -0.89], [-1.259, 7.553, -0.89], [3.777, 5.036, -0.89], [1.259, 5.036, -0.89], [1.259, 7.553, -0.89], [-2.518, 2.518, 0.0], [-2.518, 5.036, 0.0], [0.0, 0.0, 0.0], [0.0, 2.518, 0.0], [0.0, 5.036, 0.0], [0.0, 7.553, 0.0], [2.518, 2.518, 0.0], [2.518, 5.036, 0.0], [-2.518, 3.777, 0.89], [-2.518, 6.294, 0.89], [0.0, 1.259, 0.89], [0.0, 3.777, 0.89], [0.0, 6.294, 0.89], [0.0, 8.812, 0.89], [2.518, 3.777, 0.89], [2.518, 6.294, 0.89], [-1.259, 1.259, 1.78], [-1.259, 3.777, 1.78], [-3.777, 3.777, 1.78], [1.259, 1.259, 1.78], [1.259, 3.777, 1.78], [1.259, 6.294, 1.78], [-1.259, 6.294, 1.78], [3.777, 3.777, 1.78], [-1.259, 2.518, 2.67], [-1.259, 5.036, 2.67], [-3.777, 5.036, 2.67], [1.259, 2.518, 2.67], [1.259, 5.036, 2.67], [1.259, 7.553, 2.67], [-1.259, 7.553, 2.67], [3.777, 5.036, 2.67], [0.0, 0.0, 3.561], [0.0, 2.518, 3.561], [-2.518, 2.518, 3.561], [-2.518, 5.036, 3.561], [2.518, 2.518, 3.561], [2.518, 5.036, 3.561], [0.0, 5.036, 3.561], [0.0, 7.553, 3.561], [2.516, 3.78, 4.446], [-2.514, 3.777, 4.45], [-2.52, 6.295, 4.451], [0.003, 6.293, 4.457], [0.001, 8.81, 4.451], [2.517, 6.295, 4.453], [-0.007, 3.775, 4.452], [0.004, 1.256, 4.452], [1.254, 3.78, 5.326], [3.775, 6.291, 5.334], [-1.262, 8.812, 5.338], [-3.768, 3.772, 5.331], [-1.264, 6.297, 5.338], [-3.768, 6.293, 5.348], [-1.267, 3.775, 5.357], [1.265, 6.292, 5.353], [3.758, 5.049, 6.23], [1.275, 2.547, 6.229], [-3.772, 5.005, 6.233], [1.276, 7.57, 6.243], [-1.261, 7.543, 6.238], [-1.278, 5.06, 6.248], [-1.264, 2.488, 6.246], [1.257, 5.012, 6.242], [-0.008, 0.019, 7.104], [2.522, 2.558, 7.097], [2.507, 4.969, 7.1], [0.021, 2.542, 7.117], [0.021, 7.586, 7.125], [2.516, 7.522, 7.128], [-2.531, 5.018, 7.124], [-0.02, 5.059, 7.138], [0.167, 1.277, 7.929], [0.148, 6.346, 7.961], [-0.155, 8.854, 7.954], [-0.162, 3.8, 7.982], [-2.903, 6.232, 8.759], [-2.119, 3.678, 8.765], [2.107, 6.165, 8.794], [2.982, 3.683, 8.862], [-0.39, 1.682, 9.859], [-0.456, 6.662, 9.913], [0.447, 9.248, 9.916], [0.461, 4.187, 9.941], [2.167, 7.539, 11.125], [2.963, 5.051, 11.137], [2.174, 2.493, 11.126], [-2.101, 5.011, 11.125], [0.495, 5.74, 12.278], [-0.396, 3.197, 12.31], [-0.381, 8.215, 12.244], [0.47, 0.671, 12.277], [2.124, 3.878, 13.446], [2.962, 6.412, 13.435], [-2.022, 6.402, 13.419], [-2.927, 3.898, 13.443], [0.479, 2.103, 14.63], [4.618, 4.639, 14.602], [-0.379, 4.623, 14.608], [0.455, 7.16, 14.615], [-2.877, 5.294, 15.714], [-2.054, 7.822, 15.723], [-2.039, 2.777, 15.756], [2.078, 5.314, 15.721], [0.493, 8.608, 16.947], [-0.41, 6.072, 16.941], [-0.388, 1.06, 17.034], [0.437, 3.553, 16.987]]}}], "run_times": ["structure search with the learned potential PET-MAD, 2 runs (208 to 229 atoms): 1,280 to 1,564 s each on 16 vCPUs (AMD EPYC).", "r²SCAN relaxation in our DFT code, 2 runs (208 to 229 atoms): 490 to 559 s each on 16 vCPUs (AMD EPYC, Intel Xeon).", "r²SCAN single point in our DFT code (229 atoms): 1,551 s on 16 vCPUs (AMD EPYC).", "r²SCAN single point in our DFT code (208 atoms): 343 s on 16 vCPUs (AMD EPYC)."]}